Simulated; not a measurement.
{"formula": "NaLuMo2O8", "space_group": "I-4", "property": "electric field gradients and quadrupole couplings", "method": {"name": "r²SCAN", "program": "dft", "known_error": "In our tests on 74 crystals, 83 quadrupole couplings of various elements lay typically 10% from the measured ones, and within 25% four times in five, though small ones can be far off."}, "notes": ["The gradients are for atoms at rest. Vzz is the tensor's principal value of largest size. A coupling is the size of eQVzz/h, for the isotope's tabulated quadrupole moment Q (Stone, IAEA, INDC(NDS)-0833, 2021). A site's number counts its element's sites in the structure's order.", "Spin–orbit coupling is left out, which can move the gradients at and beside Lu. In our tests it moved some heavy elements' by next to nothing, and Bi's in Bi₂Se₃ by over half.", "The remaining notes are on the crystal's structure and ground state.", "In a wide-gap oxide of Ti, V, Nb, Ta, Mo or W, the gap in r²SCAN is typically 0 to 15% below the measured edge of absorption, by our tests."], "values": {"sites": {"Na": {"Vzz_1e21_V_per_m2": -0.34, "asymmetry": 0.0, "Vzz_axis": "along c", "isotope": "23Na", "quadrupole_coupling_size_MHz": 0.858, "highest_NQR_line_MHz": 0.429}, "Lu": {"Vzz_1e21_V_per_m2": -6.67, "asymmetry": 0.0, "isotope": "175Lu", "quadrupole_coupling_size_MHz": 562, "highest_NQR_line_MHz": 121}, "Mo1": {"Vzz_1e21_V_per_m2": 1.66, "asymmetry": 0.0, "isotope": "95Mo", "quadrupole_coupling_size_MHz": 0.885, "highest_NQR_line_MHz": 0.266}, "Mo2": {"Vzz_1e21_V_per_m2": 13.2, "asymmetry": 0.0, "isotope": "95Mo", "quadrupole_coupling_size_MHz": 7.0, "highest_NQR_line_MHz": 2.1}, "O1": {"Vzz_1e21_V_per_m2": 3.25, "asymmetry": 0.2, "isotope": "17O", "quadrupole_coupling_size_MHz": 2.01, "highest_NQR_line_MHz": 0.598}, "O2": {"Vzz_1e21_V_per_m2": 3.1, "asymmetry": 0.51, "isotope": "17O", "quadrupole_coupling_size_MHz": 1.92, "highest_NQR_line_MHz": 0.55}}}, "structure": {"cell": {"a": 5.133, "c": 11.15}, "sites": [["Na", "2a", 0, 0, 0], ["Lu", "2c", 0, 0.5, 0.25], ["Mo", "2b", 0, 0, 0.5], ["Mo", "2d", 0, 0.5, 0.75], ["O", "8g", 0.1477, 0.2454, 0.4102], ["O", "8g", 0.1663, 0.747, 0.8314]], "relaxed_in": "r²SCAN", "starting_structure": "a guess, made by putting other elements into another crystal's structure, and relaxing or resizing it with learned potentials"}, "ground_state": {"method": "r²SCAN", "program": "dft", "energy_above_hull_meV_per_atom": 0, "magnetic_order": "none"}, "run_times": {"this_property": ["r²SCAN single point with electric field gradients (12 atoms, 256 k-points): 18 s on 4 vCPUs (Intel Xeon)."]}}